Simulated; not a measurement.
{"formula": "V2Co2Au", "space_group": "P4/mbm", "property": "magnetic ordering temperature, exchange couplings and magnons", "method": {"name": "r²SCAN linear response, with a classical Monte Carlo", "program": "The DFT code and UppASD 6.0.2"}, "notes": ["The spins are turned slightly, with all the electrons free to relax, and the energy is mapped on E = −Σ J e·e over pairs of unit vectors, so a positive J favours parallel spins.", "The Curie–Weiss temperature is much rougher than an ordering temperature, and can have the wrong sign where couplings compete.", "A coupling's neighbours are the number of such pairs that an atom of its first site has, on average.", "The values leave out spin–orbit coupling.", "The remaining notes are on the crystal's structure and ground state.", "r²SCAN puts the magnetic metals Cr, Fe and Co too low in energy beside many of their compounds, so one that has been made can seem unstable, most of all where that element is among its competing phases.", "r²SCAN can give a metal moments that are too large, or that the real one lacks, and can choose the wrong order."], "caution": "Some of these results are doubtful; see the notes after them.", "structure": {"cell": {"a": 6.809, "c": 2.755}, "sites": [["V", "4g", 0.1635, 0.6635, 0], ["Co", "4h", 0.3697, 0.8697, 0.5], ["Au", "2b", 0, 0, 0.5]], "relaxed_in": "r²SCAN", "starting_structure": "a calculated one from the Alexandria database"}, "values": {"neel_temperature_K": 166, "mean_field_temperature_K": 209, "curie_weiss_temperature_K": -5.3, "model_keeps_the_order": true, "magnon_bandwidth_meV": 160, "fastest_magnon_speed_km_per_s": 55, "mean_spins_by_hirshfeld_partitioning_μB": {"Co": 0.9}, "chief_couplings": [{"pair": "Co–Co", "distance_Å": 2.51, "neighbours": 1, "spins": "parallel", "J_meV": 1.6}, {"pair": "Co–Co", "distance_Å": 2.75, "neighbours": 2, "spins": "parallel", "J_meV": 8.2}, {"pair": "Co–Co", "distance_Å": 3.73, "neighbours": 2, "spins": "parallel", "J_meV": -0.21}, {"pair": "Co–Co", "distance_Å": 3.77, "neighbours": 4, "spins": "opposed", "J_meV": -2.8}, {"pair": "Co–Co", "distance_Å": 4.67, "neighbours": 8, "spins": "opposed", "J_meV": -1.3}, {"pair": "Co–Co", "distance_Å": 5.34, "neighbours": 2, "spins": "parallel", "J_meV": -1.8}, {"pair": "Co–Co", "distance_Å": 5.51, "neighbours": 2, "spins": "parallel", "J_meV": 5.8}, {"pair": "Co–Co", "distance_Å": 7.12, "neighbours": 1, "spins": "parallel", "J_meV": -1.2}]}, "ground_state": {"method": "r²SCAN", "program": "dft", "energy_above_hull_meV_per_atom": 119, "magnetic_order": "antiferromagnetic"}, "notes_on_the_results": {"notes": ["In this calculation it is a metal. The moment on V (0.17 μB) counts as induced, and not as a spin. Induced moments are by Hirshfeld's partitioning. The spins of Co are given the atoms' own moments, by Hirshfeld's partitioning, since the DFT code's figure for the moment that turns with each is much smaller, or of the other sign. The magnons depend on that choice, and are rough.", "All of one atom's couplings add up to: Co +54.1 meV. In such a sum each counts as positive where it favours this order. The model fades them out between 12 and 24 Å, and each sum is of the faded ones, though the chief couplings are given whole. In the model, parallel spins lie 28 meV per spin above this order, with the structure held.", "In the model this order is stable against every small turn, so no spiral, canting or other order lies lower.", "Moments this small change their size as they turn, which the model leaves out, so the temperatures may be wrong by a factor of two or more.", "The magnons are from linear spin-wave theory without anisotropy. The long waves' speed in the slowest direction couldn't be settled. The higher magnons would be broadened by the electrons' spin flips. The model holds these small moments at a fixed size, so its magnons may be far off.", "The response is on a k-mesh of 750 points, with a smearing of 0.1 eV.", "A metal's distant couplings converge slowly. In our test on 142 metals of up to 16 atoms, by the force theorem, a k-mesh 1.5 times as fine, with the couplings faded out by 36 Å, changed the mean-field temperature by a median 1%. It changed those stiffnesses and magnon speeds that we would give as values by a median 3%, and one in ten by over 14%, and it reversed the order's stability against small turns in 9 of the metals."]}, "run_times": {"this_property": ["r²SCAN single point (10 atoms, 108 k-points, spin-polarised, light settings): 8 s on 4 vCPUs (AMD EPYC).", "r²SCAN single point with exchange couplings (10 atoms, 750 k-points, spin-polarised): 13 min on 16 vCPUs (Intel Xeon).", "UppASD, classical Heisenberg Monte Carlo temperature scan with the model's ground state and spin waves (4 spins and 3,582 couplings per cell, supercells of some thousands of spins): 6.8 min on 4 vCPUs (AMD EPYC).", "Together these used 4.0 vCPU-hours."]}}